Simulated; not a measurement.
{"formula": "Ca2Ag2Si", "space_group": "Immm", "property": "Bader charges", "method": {"name": "r²SCAN, with Bader's analysis of the density", "program": "our DFT code", "known_error": "In our tests on over 100 crystals, our DFT code's and VASP's mean charges of an element differed by 0.01 e in the median, and by about 0.3 e at most, in perchlorates, where our DFT code's match a calculation with all the electrons."}, "notes": ["A Bader charge is not an oxidation state: in a salt it's usually smaller, and in an alloy it also counts how the atoms share the space.", "Our own script averages the atoms' charges, and gives any maximum of the density on a bond between two like atoms of a non-metal or metalloid to those atoms.", "Electrons between the atoms, as in an electride, count as an atom's unless the density has a maximum there."], "values": {"mean_charges_e": {"Ca": 1.37, "Ag": -0.85, "Si": -1.04}, "mean_basin_volumes_Å3": {"Ca": 15.0, "Ag": 26.5, "Si": 30.2}}, "structure": {"cell": {"a": 4.505, "b": 5.631, "c": 8.924}, "sites": [["Ca", "4i", 0, 0, 0.3063], ["Ag", "4g", 0, 0.2553, 0], ["Si", "2b", 0, 0.5, 0.5]], "relaxed_in": "r²SCAN", "starting_structure": "a calculated one from the Alexandria database"}, "ground_state": {"method": "r²SCAN", "program": "our DFT code", "energy_above_hull_meV_per_atom": 71, "magnetic_order": "none"}, "run_times": {"this_property": ["Our DFT code, r²SCAN single point with Bader charges (5 atoms, 864 k-points): 18 s on 4 vCPUs (Intel Xeon)."]}}